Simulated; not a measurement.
{"formula": "In2AsP", "space_group": "R3m", "property": "point defect", "of": {"defect": "interstitial H"}, "method": {"name": "HSE06 supercell at one k-point, with the atoms held where r²SCAN+rVV10 left them after a search in PBEsol, and corrected for its size", "program": "VASP 6.6.1, with our DFT code for the band gap and the permittivities, and pydefect 0.10.1 for the correction", "known_error": "Hydrogen's levels were 0.09 eV from measured ones on average in eight semiconductors."}, "notes": ["Charges from +1 to −1 were calculated, in a supercell of 48 atoms whose images lie 11.2 Å apart. There, at one mean-value k-point, away from Γ, VASP relaxed twelve defect structures with PBEsol, and then, with r²SCAN+rVV10, the best at each charge that the defect held. A relaxation stops, often at its first step in the second functional, once it is predicted to gain under 4 meV more in the first or 8 meV in the second, and that gain is counted. One that runs out of steps may have up to 50 meV left. The size correction (after Kumagai and Oba) uses a static permittivity of 13.9 to 14.0 by axis. Across a direct gap of only 0.54 eV that permittivity may be too large, and so the correction too small.", "Only its likeliest places were calculated, so a lower one may have been missed. Only the nearest neighbours are listed, so longer bonds may be left out.", "A shallow level's depth isn't the hybrid's own, since the model takes its mass and permittivity from the study in r²SCAN."], "caution": "Some of these results are doubtful; see the notes after them.", "values": {"host_band_gap_eV": 0.83, "stable_charges": [1, 0], "transition_levels": [{"charges": "+1/0", "above_valence_band_eV": 0.83, "below_conduction_band_eV": 0.0, "kind": "shallow donor"}]}, "structure": {"cell": {"a": 4.23, "c": 20.728}, "sites": [["In", "3a", 0, 0, 0], ["In", "3a", 0, 0, 0.4955], ["As", "3a", 0, 0, 0.6224], ["P", "3a", 0, 0, 0.1231]], "relaxed_in": "r²SCAN+rVV10", "starting_structure": "a calculated one from the Alexandria database"}, "ground_state": {"method": "r²SCAN+rVV10", "program": "our DFT code", "energy_above_hull_meV_per_atom": 6, "magnetic_order": "none"}, "notes_on_the_results": {"notes": ["VASP then ran HSE06 on three of the defect's structures and on the perfect cell, with the atoms held. Those are the states that were stable in r²SCAN or might become so, and the hybrid hasn't tested any other charge. The valence-band top is the perfect cell's highest level, moved by r²SCAN's step from its k-point to the true top, and the gap of 0.8 eV is HSE06's by our DFT code.", "As the Fermi level rises through the gap, the defect's charge goes from +1 to 0. (+1/0) is shallow: no deeper state of its electron was found, and a hydrogen-like model with a calculated band mass of 0.069 free-electron masses binds it by under 0.01 eV. No negative state was found to be stable in the gap (though the crossing (+1/−1) lies only 0.28 eV inside the conduction band).", "Counting from the valence-band top, the study from r²SCAN+rVV10's energies, in the same gap, has (+1/0) shallow, under 0.01 eV from the conduction-band bottom by a hydrogen-like model.", "At a charge of +1, it has 1 P at 1.41 Å.", "Another form of this crystal is 4 meV per atom lower, so this one may be unstable to a distortion that this supercell can't hold.", "The remaining notes are on the crystal's structure and ground state.", "At its size, the gap in r²SCAN+rVV10 is typically 20 to 40% too narrow, by our tests, and can be under half the real one."]}, "run_times": {"this_property": ["Our DFT code, r²SCAN single point, 2 runs (4 atoms): 6 s (108 k-points) and 7 s (392 k-points) on 4 vCPUs (AMD EPYC).", "Our DFT code, r²SCAN single point with band energies, 5 runs (4 atoms): from 6 s (242 k-points, bands at 19 k-points) to 13 s (242 k-points, bands at 150 k-points) on 4 vCPUs (AMD EPYC), summing to 38 s.", "Our DFT code, HSE06 single point with band energies (4 atoms, 196 k-points, bands at 2 k-points): 26 s on 16 vCPUs (AMD EPYC).", "Our DFT code, r²SCAN DFPT Γ-point phonons, permittivity and Born charges with their ground state (4 atoms, 392 k-points, further k-points of its own for the field's response): 47 s on 16 vCPUs (AMD EPYC).", "pydefect, finite-size charge corrections, 16 runs: 2 to 4 s each on 4 vCPUs (AMD EPYC), summing to 40 s.", "Its runs, timed or not, include those on the perfect crystal, and the semilocal search for the defect's structures."]}}